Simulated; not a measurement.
{"formula": "K2AgSbS4", "space_group": "Pnn2", "property": "point defect", "of": {"defect": "K vacancy", "site": ["K", "2b", 0, 0.5, 0.3376]}, "method": {"name": "HSE06 supercell at one k-point, with the atoms held where r²SCAN+rVV10 left them after a search in PBEsol, and corrected for its size", "program": "VASP 6.6.1, with our DFT code for the band gap and the permittivities, and pydefect 0.10.1 for the correction", "known_error": "This sort of defect wasn't checked systematically, but donors' levels deeper than 0.1 eV were 0.3 eV from measured ones on average, and anion vacancies' 0.5 eV; it binds localised holes less deeply than our study in r²SCAN, by up to 2 eV in the widest gaps."}, "notes": ["VASP then ran HSE06 on three of the defect's structures and on the perfect cell, with the atoms held. Those are the states that were stable in r²SCAN or might become so, and the hybrid hasn't tested any other charge. The valence-band top is the perfect cell's highest level, moved by r²SCAN's step from its k-point to the true top, and the gap of 2.2 eV is HSE06's by our DFT code. These values leave out spin–orbit coupling, which hardly changes the ground state's gap.", "The remaining notes are on the crystal's structure and ground state.", "r²SCAN+rVV10 puts Cu's and Ag's filled d levels too high, so such a compound's gap is typically 0.6 to 1.1 eV too narrow, and can close."], "caution": "Some of these results are doubtful; see the notes after them.", "values": {"stable_charges": null, "transition_levels": null}, "structure": {"cell": {"a": 10.212, "b": 10.494, "c": 7.852}, "sites": [["K", "2a", 0, 0, 0], ["K", "2b", 0, 0.5, 0.3376], ["K", "4c", 0.2548, 0.2291, 0.4994], ["Ag", "2a", 0, 0, 0.5125], ["Ag", "2b", 0, 0.5, 0.7968], ["Sb", "4c", 0.2281, 0.7742, 0.5001], ["S", "4c", 0.0449, 0.7974, 0.3196], ["S", "4c", 0.075, 0.2783, 0.8438], ["S", "4c", 0.2145, 0.9486, 0.6881], ["S", "4c", 0.2182, 0.577, 0.64]], "relaxed_in": "r²SCAN+rVV10", "starting_structure": "a measured one from the Crystallography Open Database"}, "ground_state": {"method": "r²SCAN+rVV10", "program": "our DFT code", "energy_above_hull_meV_per_atom": 2, "magnetic_order": "none"}, "notes_on_the_results": {"notes": ["Charges from +1 to −1 were calculated, in a supercell of 64 atoms whose images lie 12.9 Å apart. There, at one mean-value k-point, away from Γ, VASP relaxed seven defect structures with PBEsol, and then, with r²SCAN+rVV10, the best at each charge that the defect held. A relaxation stops, often at its first step in the second functional, once it is predicted to gain under 4 meV more in the first or 8 meV in the second, and that gain is counted. One that runs out of steps may have up to 50 meV left. The size correction (after Kumagai and Oba) uses a static permittivity of 8.4 to 8.9 by axis. Of three sites it is on the one that is lowest at a charge of −1, by 0.06 and 0.19 eV in PBEsol. Its other charges were started only there, and on another site its levels may differ.", "Its levels in HSE06 aren't settled, since not every run finished soundly.", "Counting from the valence-band top, the study from r²SCAN+rVV10's energies, in the same gap, has (0/−1) at 0.25 eV. That study's energy at a charge of 0 isn't plain r²SCAN's, whose self-interaction tends to spread a carrier. The trapped hole's energy is taken from its orbital, as calculated in the same structure without that carrier.", "These further numbers aren't settled. By HSE06's own states, at 0 and −1, (0/−1) lies 0.18 eV inside the valence band, and the charge is −1 throughout the gap. The energy of so spread a hole depends on the cell. At its one k-point, the perfect crystal's highest filled level lies 0.21 eV below the valence-band top, and the hole gains up to 0.08 eV by exchange with itself."]}, "run_times": {"this_property": ["Our DFT code, r²SCAN single point (32 atoms, 3×3×3 k-mesh): 34 s on 4 vCPUs (AMD EPYC).", "Our DFT code, r²SCAN single point (32 atoms, 54 k-points): 22 s on 16 vCPUs (AMD EPYC).", "Our DFT code, r²SCAN single point with band energies, 3 runs (32 atoms): from 17 s (36 k-points, bands at 4 k-points) to 43 s (3×3×3 k-mesh, bands at 47 k-points) on 16 vCPUs, summing to 85 s.", "Our DFT code, HSE06 single point with band energies (32 atoms, 12 k-points, bands at 2 k-points): 3.9 min on 32 vCPUs (Intel Xeon).", "Our DFT code, r²SCAN DFPT Γ-point phonons, permittivity and Born charges with their ground state (32 atoms, 24 k-points, further k-points of its own for the field's response): 3.7 min on 16 vCPUs (AMD EPYC).", "pydefect, finite-size charge corrections, 15 runs: 2 to 3 s each on 4 vCPUs (Intel Xeon), summing to 31 s.", "Its runs, timed or not, include those on the perfect crystal, and the semilocal search for the defect's structures."]}}